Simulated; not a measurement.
{"formula": "SrRh2O6", "space_group": "P-31m", "property": "band gap", "method": {"name": "HSE06, without phonons or spin–orbit coupling", "program": "dft", "known_error": "In our one test on a magnet of a 4d or 5d metal HSE06's gap was about 2 eV wider than the measured one, and in 44 magnetic insulators of 3d metals it missed by 0.7 eV on average."}, "notes": ["Whether the gap is direct is judged in the zone of the magnetic cell, which is twice as large as the crystal's primitive cell and folds its bands.", "An atomic sphere holds only a third to three quarters of a 4d or 5d ion's spin.", "The remaining notes are on the crystal's structure and ground state.", "r²SCAN can choose the wrong magnetic order, or give one to a crystal that really has none."], "caution": "Some of these results are doubtful; see the notes after them.", "structure": {"cell": {"a": 5.172, "c": 5.357}, "sites": [["Sr", "1a", 0, 0, 0], ["Rh", "2d", "1/3", "2/3", 0.5], ["O", "6k", 0.3725, 0, 0.3021]], "relaxed_in": "r²SCAN", "starting_structure": "a calculated one from the Alexandria database"}, "values": {"band_gap_eV": 1.08, "gap_type": "indirect", "least_direct_gap_eV": 1.13, "sizes_of_the_largest_moments_within_atomic_spheres_μB": {"Rh": 0.83, "O": 0.35}}, "ground_state": {"method": "r²SCAN", "program": "dft", "energy_above_hull_meV_per_atom": 34, "band_gap_eV": 0.23, "magnetic_order": "antiferromagnetic", "kind_of_order_is_decided_in_this_method": false}, "notes_on_the_results": {"notes": ["HSE06 can hold up moments and open a false gap in a compound of a 4d or 5d metal that is really a metal, as many ruthenates and molybdates are.", "The remaining notes are on the crystal's structure and ground state.", "The magnetic order is undecided, since the states that were compared may fill their orbitals differently.", "In its magnetic order, a distortion strains the crystal by up to 1.6% and shifts atoms by up to 0.04 Å, which is averaged out in the structure that is given.", "The ground state leaves out spin–orbit coupling, which is strong on Rh, and can change or remove the moments, and with them the order and any gap."]}, "run_times": {"this_property": ["HSE06 single point with band energies, 2 runs (18 atoms, 32 k-points, spin-polarised): 48 s (bands at 6 k-points) and 79 s (bands at 16 k-points) on 16 vCPUs (AMD EPYC)."]}}